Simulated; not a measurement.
{"formula": "Sr2AgAu3Sb4", "space_group": "P-4m2", "property": "optical response and colour of a metal", "method": {"name": "r²SCAN+rVV10", "program": "dft", "known_error": "In our tests on 21 metals, its reflectance near 633 nm missed the measured one by 4 percentage points in the median, but by 19 to 28 in copper, TiN and AuAl₂, and in an earlier test by 38 in VN."}, "notes": ["The spectrum is that of independent particles, without local fields or spin–orbit coupling. The free electrons' damping isn't calculated, but taken as 0.1 eV. The transitions between bands are smeared by 0.1 eV, and their lifetimes, which would smooth peaks and dips, are left out.", "A reflectance is a flat surface's at normal incidence, and the colour is that of its mirror reflection in daylight. They and ε are means over polarisations. The film is free-standing and has that mean ε, and the sunlight is AM1.5G. The sphere is far smaller than the wavelength, and a value for a range is a mean over photon energy. The dip is the lowest clear local minimum from 390 to 750 nm, and its place is only rough.", "r²SCAN+rVV10 puts the filled d bands of Au too high, so any transitions from them begin too low, in a true metal by some tenths of an eV.", "The lowest plasmon is taken as the first energy at which ε₁ rises through zero with an ε₂ under 2, or under 5 if that zero is sharp. The strongest peak of energy loss can lie far higher. Over 8 eV ε₁ often grazes zero, so the plasmon can be many eV wide, and another zero could have counted. Its energy hasn't been tested against measurement."], "values": {"unscreened_plasma_energy_of_free_electrons_eV": 4.11, "least_unscreened_plasma_energy_over_polarisations_eV": 2.43, "polarisation_of_plasmon_and_onset": "across c", "lowest_plasmon_eV": 12.13, "interband_onset_eV": null, "reflectance_percent": {"450 nm": 47, "550 nm": 46, "633 nm": 43, "650 nm": 43}, "permittivity_at_633_nm": {"ε1": 8.5, "ε2": 16}, "dip_in_reflectance": {"wavelength_nm": 670, "reflectance_percent": 42}, "interband_ε2": {"0.5 eV": 33, "0.75 eV": 26, "1 eV": 12, "1.25 eV": 9.1, "1.5 eV": 9.0, "2 eV": 16, "3 eV": 14, "5 eV": 6.2}, "colour_CIELAB": {"L*": 73, "a*": -1, "b*": -2, "C*": 2}, "sunlight_absorbed_by_an_opaque_piece_percent": 49, "daylight_through_a_10_nm_film_percent": 27, "width_of_hyperbolic_range_eV": 0.14, "absorption_of_a_small_sphere_in_water_um2_per_um3": {"400 to 700 nm": 14, "700 to 1350 nm": 7.9}, "mean_interband_ε2_from_800_to_2500_nm": 17}, "structure": {"cell": {"a": 4.683, "c": 11.611}, "sites": [["Sr", "2g", 0, 0.5, 0.2397], ["Ag", "1a", 0, 0, 0], ["Au", "1b", 0.5, 0.5, 0], ["Au", "2g", 0, 0.5, 0.6394], ["Sb", "1c", 0.5, 0.5, 0.5], ["Sb", "1d", 0, 0, 0.5], ["Sb", "2g", 0, 0.5, 0.8667]], "relaxed_in": "r²SCAN+rVV10", "starting_structure": "a calculated one from the Alexandria database"}, "ground_state": {"method": "r²SCAN+rVV10", "program": "dft", "energy_above_hull_meV_per_atom": 64, "magnetic_order": "none"}, "notes_on_the_results": {"notes": ["The free electrons' plasma energy is 4.11 eV (4.7 across c and 2.4 along c). The plasmon is given for light polarised across c, where the crystal conducts best. That polarisation's ε₁ first rises through zero at 1.57 eV, but with an ε₂ of 9.7 that is too damped to count as a plasmon. The lowest zero that is sharp, or has little loss, is the plasmon at 12.13 eV.", "Up to 8 eV, the mean ε₂ of the transitions between bands has a local peak of 17 at 2.2 eV. For light polarised across c, the ε₂ of the transitions between bands is already over 1 at 0.3 eV, the lowest energy that is looked at, so no onset is given. A clear window, in which it stays under 1 just above the plasmon, is looked for only where the plasmon lies under 5 eV.", "At 633 nm, by axis, ε is 4.6 + 11i across c and 16 + 27i along c. Depending on the polarisation, it reflects 38% across c and 54% along c, a contrast of 16 points.", "The absorption of a small sphere of it in water has no strong, clear peak between 0.5 and 5 eV, but rises to 86 μm² per μm³ by 5 eV. The sphere's plasmon needs ε₁ near −3.5 and a small ε₂.", "From 0.96 eV to 1.10 eV the crystal is hyperbolic: ε₁ is negative for one polarisation and positive for another, and in both larger in size than ε₂. The loss matters least at 1.00 eV, where ε is −21 + 17i across c and 7.6 + 4.9i along c. Its lower end is set by the positive ε₁, and just beyond it ε is 5.6 + 5.6i along c. Its upper end is set by the negative ε₁, and just beyond it ε is −14 + 14i across c."]}, "run_times": {"this_property": ["r²SCAN+rVV10 single point with independent-particle optics (10 atoms, 256 k-points, 128-point k-mesh for the optics, 161 bands, k·p interpolation between the k-points): 2.2 min on 4 vCPUs (AMD EPYC)."]}}